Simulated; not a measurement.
{"material": "amorphous SiO₂/largely crystalline HfO₂ with an oxide layer of 75% Al and 25% Te", "family": "dipole layers between amorphous silica and largely crystalline hafnia", "design": {"dopant": "Al", "codopant": "Te", "share": 25}, "added_cations_1e14_per_cm2": {"Al": 5.44, "Te": 1.81}, "method": "Learned potentials made this structure. NEP89 quenched the two films, and PET-MAD relaxed them, and then, with every mass set to 25 u, melted the middle of the stack at 5000 K, held it at 3200 K for 4.5 ps, cooled it to 1400 K in 9 ps and then to 100 K, and relaxed it. r²SCAN at 500 eV (PAW, Γ point, dipole correction) then relaxed it for up to 12 steps, towards 0.12 eV/Å. Atoms tagged 0 stayed where the potentials put them, and those tagged 2 moved as one body. The undoped stacks' and crystalline oxides' values were calculated beforehand in the DFT code, with the same PAW files. A threshold shift is the vacuum step of a blank, which is the same stack with a layer of HfO₂, less this stack's.", "check_against_measurements": "This method missed its check: for six elements, differences between mean shifts were 0.32 V off, where 0.25 was allowed and predicting no change gives 0.44. That supports a large change's direction, and not its size. The other quantities are unchecked. Measured with Al alone, in other stacks: +40 mV for each 10¹⁴/cm² (Suarez-Segovia et al., IEEE Electron Device Letters), and +0.12 V for 0.56 nm of its oxide (Zheng et al., IEEE Transactions on Electron Devices, 2022). No measured shift was compared for Te.", "limits": "There is no silicon channel, gate metal or fixed charge, and the layer was put at the interface by hand. The potentials have no explicit long-range electrostatics. PET-MAD's energies favour large dipoles more than r²SCAN's do, so it probably exaggerates differences between layers. The slab's free faces can set its gap. The melt's height is fixed by an assumed volume for each oxide, which the added thickness mostly repeats.", "note": "This is one small glass. Its step scatters from glass to glass by 0.6 to 1.2 V, depending on the layer, so only the mean of many is a prediction. A state's shares are as the DFT code divides it among the atoms, and another division would give other shares.", "zero_of_the_shifts": "The blank only adds HfO₂ to HfO₂, which should shift nothing, yet its vacuum step lies 0.26 ± 0.05 V from that of the stack with no layer, for an unknown cause. So the zero of these shifts is unsure by about that much, and those from the blank were mostly more negative than the measured ones. This layer's mean shift is negative from the blank and positive from the stack with no layer, so the calculation doesn't show which way it moves a threshold.", "threshold_shift_of_all_cells_V": {"mean": -0.056, "standard_error": 0.079, "cells": 127, "mean_from_the_stack_with_no_layer": 0.21}, "r2SCAN": {"vacuum_step_hafnia_less_silica_eV": -0.563, "slab_gap_eV": 3.536, "highest_filled_state_shares": {"Si": 0.0, "O": 0.93, "Hf": 0.06, "Al": 0.0, "Te": 0.0}, "lowest_empty_state_shares": {"Si": 0.04, "O": 0.47, "Hf": 0.01, "Al": 0.01, "Te": 0.46}, "threshold_shift_V": -0.829, "largest_force_left_eV_per_angstrom": 0.106, "dopants": {"Al": {"effective_coordination_number": 4.22, "oxygen_bond_angstrom": 1.8, "share_of_its_oxygens_on_Si": 0.14, "share_of_its_oxygens_on_Hf": 0.71}, "Te": {"effective_coordination_number": 2.97, "oxygen_bond_angstrom": 1.889, "share_of_its_oxygens_on_Si": 0.5, "share_of_its_oxygens_on_Hf": 0.0}}, "Si_O_Si_bridges": 45, "oxygens_on_one_Si": 6, "O_O_bonds": 0}, "structure_from_the_learned_potentials": {"cell_angstrom": [10.5, 10.5, 29.0], "elements": "Si O O O O O O O O O Si Si O Si O O O O O Si O O Si Si Si O O Si O O O O O Si Si Si Si O O O Si O Si O O Si O Si O O O O O O O Si Si O O Si O Si Si O O Si O O O O O Si Hf Hf O Hf Hf O O O Hf O Hf O O O O O O O O O O O Hf Hf O O O O O O O O O O O Hf O O O Hf O Hf Hf O Hf O O Hf O Hf Hf O O Hf O O Hf O O Hf Hf O Hf O O O Hf O Hf O O Hf Al O O O O Te O O Al O Al O O Al O Te O Al O O Al", "tags": "010010000000111110100001100110100011110101010110101010110010011000011110111212122212222222211122112221121221121212111212122211122111212111121221111111111111111111111", "positions_angstrom": [[1.001, 0.464, 6.397], [0.576, 9.323, 10.269], [0.733, 9.462, 5.77], [10.414, 1.648, 6.056], [2.66, 8.556, 11.527], [9.079, 9.995, 8.734], [3.467, 5.588, 7.609], [7.79, 6.24, 5.409], [2.524, 7.428, 5.784], [0.857, 7.606, 7.722], [3.625, 1.691, 6.861], [9.263, 5.832, 5.992], [9.906, 2.741, 12.371], [4.046, 9.318, 11.549], [8.715, 0.486, 12.128], [7.797, 4.039, 12.813], [6.744, 6.203, 11.915], [1.061, 4.887, 7.958], [0.709, 9.682, 13.049], [0.24, 6.236, 8.352], [2.949, 3.075, 7.347], [9.174, 3.035, 8.088], [0.988, 7.881, 6.119], [7.87, 5.094, 11.596], [3.025, 4.46, 11.345], [4.939, 6.402, 5.461], [7.831, 2.153, 6.031], [9.174, 3.56, 13.624], [0.365, 6.389, 9.914], [4.55, 7.909, 7.541], [4.946, 1.703, 10.465], [6.599, 3.22, 8.088], [0.977, 0.293, 8.003], [2.572, 4.368, 8.222], [9.288, 1.758, 11.258], [0.037, 10.479, 9.28], [0.362, 6.02, 11.47], [7.527, 9.026, 10.62], [10.41, 6.859, 5.399], [5.071, 8.162, 12.117], [3.802, 6.824, 6.576], [8.085, 2.286, 10.294], [9.294, 2.764, 6.465], [7.739, 4.714, 9.996], [5.089, 1.95, 6.193], [5.33, 6.707, 11.352], [2.917, 4.142, 9.766], [7.906, 3.385, 9.066], [3.378, 3.041, 12.072], [3.947, 0.714, 8.094], [3.929, 0.233, 12.349], [9.305, 6.053, 7.616], [10.454, 1.286, 10.238], [6.349, 5.993, 7.571], [1.581, 5.029, 11.839], [4.415, 1.785, 12.017], [7.565, 9.588, 9.065], [6.233, 4.165, 5.634], [0.482, 7.45, 12.215], [6.339, 5.727, 5.964], [6.504, 0.295, 8.839], [4.972, 0.531, 9.323], [1.108, 8.898, 11.725], [2.498, 0.951, 5.949], [7.126, 8.416, 8.046], [6.422, 2.822, 6.502], [9.533, 4.225, 5.739], [9.373, 5.604, 11.78], [5.501, 7.022, 9.791], [5.577, 2.038, 13.126], [4.528, 9.663, 10.054], [5.906, 7.376, 8.276], [8.635, 0.263, 19.092], [8.665, 3.337, 19.452], [4.602, 2.484, 17.597], [8.696, 7.024, 23.172], [5.376, 8.378, 19.438], [1.693, 8.279, 21.588], [3.446, 9.368, 19.911], [1.696, 0.304, 21.782], [3.445, 9.691, 22.072], [5.195, 8.279, 21.59], [6.809, 5.634, 18.234], [10.448, 5.875, 23.596], [3.445, 3.068, 23.543], [8.696, 5.552, 21.786], [10.445, 8.314, 23.544], [5.194, 3.028, 21.586], [6.941, 3.067, 23.542], [6.945, 8.317, 23.547], [3.447, 0.628, 23.596], [2.727, 4.579, 15.654], [3.824, 4.158, 19.972], [6.944, 9.492, 15.5], [3.446, 4.439, 22.071], [10.445, 9.689, 22.074], [0.726, 7.177, 14.857], [7.9, 3.683, 17.589], [10.446, 3.066, 23.541], [6.944, 0.627, 23.601], [1.696, 3.029, 21.586], [0.066, 6.953, 19.802], [10.043, 9.303, 15.515], [3.446, 5.877, 23.599], [5.472, 4.232, 14.938], [8.694, 8.279, 21.59], [5.197, 0.303, 21.782], [8.793, 7.74, 19.471], [4.809, 5.178, 17.449], [5.194, 5.553, 21.783], [3.485, 6.872, 19.287], [6.945, 9.69, 22.076], [1.978, 1.656, 17.554], [1.697, 7.024, 23.17], [5.187, 2.562, 19.516], [1.461, 6.838, 17.31], [5.235, 8.653, 16.171], [8.694, 0.303, 21.787], [5.067, 9.857, 17.955], [5.196, 1.774, 23.17], [6.841, 6.9, 19.833], [8.695, 1.775, 23.171], [5.195, 7.024, 23.172], [6.944, 5.878, 23.596], [1.517, 9.392, 18.151], [3.197, 0.115, 18.21], [7.041, 9.521, 19.959], [10.446, 0.627, 23.597], [1.696, 1.776, 23.17], [10.494, 4.14, 19.95], [10.052, 9.581, 19.985], [1.727, 7.872, 19.486], [6.944, 4.44, 22.071], [3.373, 1.551, 19.718], [10.446, 4.44, 22.071], [3.641, 2.093, 15.229], [6.791, 4.268, 19.858], [2.232, 4.121, 18.053], [0.811, 5.227, 15.883], [1.698, 5.554, 21.78], [1.405, 8.522, 16.287], [3.441, 8.318, 23.542], [8.694, 3.028, 21.588], [1.454, 2.747, 19.359], [8.973, 2.707, 16.501], [5.913, 7.492, 17.629], [10.044, 1.792, 19.229], [7.208, 1.737, 19.514], [8.702, 0.973, 17.027], [5.49, 2.368, 15.068], [8.594, 9.079, 17.9], [4.162, 5.604, 11.612], [8.514, 9.829, 16.289], [8.59, 2.622, 14.799], [4.365, 5.379, 15.708], [10.21, 4.649, 14.238], [8.596, 6.291, 18.025], [2.989, 2.934, 16.752], [10.438, 3.685, 16.729], [7.474, 9.606, 12.46], [8.632, 8.376, 13.189], [10.274, 8.41, 13.924], [3.23, 9.382, 16.182], [4.61, 7.021, 15.246], [3.495, 5.241, 18.641]]}, "structure_after_r2SCAN": {"cell_angstrom": [10.5, 10.5, 29.0], "elements": "Si O O O O O O O O O Si Si O Si O O O O O Si O O Si Si Si O O Si O O O O O Si Si Si Si O O O Si O Si O O Si O Si O O O O O O O Si Si O O Si O Si Si O O Si O O O O O Si Hf Hf O Hf Hf O O O Hf O Hf O O O O O O O O O O O Hf Hf O O O O O O O O O O O Hf O O O Hf O Hf Hf O Hf O O Hf O Hf Hf O O Hf O O Hf O O Hf Hf O Hf O O O Hf O Hf O O Hf Al O O O O Te O O Al O Al O O Al O Te O Al O O Al", "tags": "010010000000111110100001100110100011110101010110101010110010011000011110111212122212222222211122112221121221121212111212122211122111212111121221111111111111111111111", "positions_angstrom": [[1.001, 0.464, 6.397], [0.589, 9.34, 10.268], [0.733, 9.462, 5.77], [10.414, 1.648, 6.056], [2.635, 8.538, 11.546], [9.079, 9.995, 8.734], [3.467, 5.588, 7.609], [7.79, 6.24, 5.409], [2.524, 7.428, 5.784], [0.857, 7.606, 7.722], [3.625, 1.691, 6.861], [9.263, 5.832, 5.992], [9.881, 2.748, 12.307], [4.013, 9.32, 11.536], [8.725, 0.443, 12.054], [7.722, 4.0, 12.728], [6.716, 6.202, 11.894], [1.061, 4.887, 7.958], [0.636, 9.63, 13.063], [0.24, 6.236, 8.352], [2.949, 3.075, 7.347], [9.174, 3.035, 8.088], [0.988, 7.881, 6.119], [7.838, 5.099, 11.566], [3.001, 4.465, 11.344], [4.939, 6.402, 5.461], [7.831, 2.153, 6.031], [9.079, 3.501, 13.549], [0.324, 6.383, 9.91], [4.55, 7.909, 7.541], [4.93, 1.697, 10.457], [6.599, 3.22, 8.088], [0.977, 0.293, 8.003], [2.572, 4.368, 8.222], [9.27, 1.743, 11.221], [0.035, 10.481, 9.278], [0.326, 6.004, 11.462], [7.474, 9.027, 10.598], [10.41, 6.859, 5.399], [5.056, 8.173, 12.095], [3.802, 6.824, 6.576], [8.058, 2.272, 10.271], [9.294, 2.764, 6.465], [7.75, 4.727, 9.963], [5.089, 1.95, 6.193], [5.303, 6.711, 11.343], [2.904, 4.15, 9.763], [7.906, 3.385, 9.066], [3.346, 3.042, 12.048], [3.947, 0.714, 8.094], [3.881, 0.237, 12.323], [9.305, 6.053, 7.616], [10.45, 1.305, 10.201], [6.349, 5.993, 7.571], [1.555, 5.032, 11.831], [4.388, 1.788, 12.008], [7.565, 9.588, 9.065], [6.233, 4.165, 5.634], [0.42, 7.448, 12.176], [6.339, 5.727, 5.964], [6.504, 0.295, 8.839], [4.97, 0.524, 9.324], [1.085, 8.89, 11.732], [2.498, 0.951, 5.949], [7.126, 8.416, 8.046], [6.422, 2.822, 6.502], [9.533, 4.225, 5.739], [9.343, 5.589, 11.793], [5.478, 7.013, 9.78], [5.559, 2.032, 13.092], [4.497, 9.657, 10.041], [5.906, 7.376, 8.276], [8.332, 0.254, 18.862], [8.361, 3.357, 19.15], [4.403, 2.681, 17.297], [8.376, 7.023, 22.874], [5.055, 8.382, 19.148], [1.372, 8.277, 21.29], [3.128, 9.389, 19.618], [1.375, 0.302, 21.485], [3.125, 9.689, 21.774], [4.874, 8.277, 21.292], [6.493, 5.64, 17.935], [10.128, 5.873, 23.298], [3.125, 3.066, 23.245], [8.375, 5.55, 21.488], [10.125, 8.313, 23.247], [4.873, 3.026, 21.288], [6.621, 3.065, 23.244], [6.624, 8.315, 23.249], [3.126, 0.626, 23.298], [2.481, 4.571, 15.366], [3.447, 4.158, 19.659], [6.718, 9.514, 15.196], [3.125, 4.438, 21.774], [10.125, 9.688, 21.776], [0.438, 7.091, 14.771], [7.545, 3.64, 17.281], [10.126, 3.064, 23.243], [6.624, 0.626, 23.303], [1.375, 3.028, 21.289], [-0.233, 6.944, 19.514], [9.789, 9.281, 15.332], [3.126, 5.875, 23.301], [5.248, 4.321, 14.722], [8.374, 8.277, 21.292], [4.877, 0.302, 21.484], [8.485, 7.708, 19.207], [4.481, 5.302, 17.168], [4.874, 5.552, 21.485], [3.224, 6.912, 19.08], [6.624, 9.688, 21.778], [1.765, 1.731, 17.247], [1.376, 7.022, 22.872], [4.902, 2.571, 19.246], [1.281, 6.874, 17.166], [4.974, 8.71, 15.886], [8.374, 0.301, 21.489], [4.767, 9.901, 17.668], [4.876, 1.773, 22.872], [6.508, 6.888, 19.526], [8.375, 1.773, 22.874], [4.874, 7.023, 22.874], [6.623, 5.876, 23.298], [1.19, 9.43, 17.873], [2.885, 0.11, 17.926], [6.722, 9.516, 19.674], [10.126, 0.625, 23.299], [1.376, 1.774, 22.872], [10.184, 4.171, 19.648], [9.759, 9.551, 19.7], [1.416, 7.886, 19.207], [6.623, 4.439, 21.773], [3.125, 1.559, 19.387], [10.126, 4.438, 21.773], [3.531, 2.096, 14.994], [6.481, 4.274, 19.561], [1.904, 4.257, 17.702], [0.592, 5.178, 15.924], [1.378, 5.552, 21.482], [1.159, 8.534, 16.056], [3.121, 8.316, 23.244], [8.374, 3.027, 21.29], [1.12, 2.829, 19.015], [8.713, 2.645, 16.325], [5.653, 7.553, 17.32], [9.746, 1.794, 18.992], [6.907, 1.744, 19.241], [8.409, 0.929, 16.827], [5.364, 2.479, 15.019], [8.274, 9.045, 17.657], [4.128, 5.618, 11.601], [8.256, 9.805, 16.069], [8.469, 2.474, 14.621], [4.078, 5.452, 15.427], [10.038, 4.577, 14.262], [8.31, 6.234, 17.767], [2.785, 2.978, 16.439], [10.148, 3.606, 16.754], [7.38, 9.674, 12.409], [8.467, 8.344, 13.028], [10.073, 8.333, 13.787], [2.954, 9.414, 15.927], [4.297, 7.099, 14.958], [3.195, 5.311, 18.372]]}, "run_times": ["melt and quench of 2 cells with the learned potential PET-MAD, 64 runs (165 atoms): 1,908 to 4,987 s each on 4 vCPUs (AMD EPYC, Intel Xeon).", "r²SCAN relaxation, 128 runs (165 atoms): 108 to 736 s each on 16 vCPUs (AMD EPYC, Intel Xeon).", "HSE06 single point, 4 runs (165 atoms): 373 to 729 s each on 16 vCPUs (AMD EPYC, Intel Xeon)."]}